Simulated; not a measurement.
{"formula": "BiScTe3", "space_group": "R3m", "property": "point defect", "of": {"defect": "Bi on Te's site", "site": ["Te", "3a", 0, 0, 0.3895]}, "method": {"name": "r²SCAN+rVV10 supercell at one k-point, searched from several starting structures in PBEsol, corrected for its size, and set against HSE06's band edges", "program": "VASP 6.6.1, with our DFT code for the band edges and the permittivity, and pydefect 0.10.1 for the correction", "known_error": "This sort of defect wasn't checked systematically, but donors' levels deeper than 0.1 eV were 0.4 eV from measured ones on average, and anion vacancies' 0.6 eV; formation energies were 0.5 eV off for Schottky and Frenkel pairs, nearly all in halides, and a like calculation of neutral oxygen vacancies was 0.8 eV off."}, "notes": ["Only the nearest neighbours are listed, so longer bonds may be left out.", "The remaining notes are on the crystal's structure and ground state.", "Without spin–orbit coupling, the gap in r²SCAN+rVV10 of a compound of Pb, Bi or Po can be far wider than the real one, as it is in PbTe and Bi₂Te₃.", "With spin–orbit coupling a gap in r²SCAN+rVV10 is usually too narrow, so it needn't be nearer the real one than the gap without."], "values": {"host_band_gap_eV": 1.29, "stable_charges": [0, -1], "transition_levels": [{"charges": "0/-1", "above_valence_band_eV": 0.01, "below_conduction_band_eV": 1.28, "kind": "shallow acceptor"}], "formation_energy_with_fermi_level_at_valence_band_top_eV": {"0": 0.25, "-1": 0.26}, "formation_energy_with_fermi_level_in_mid_gap_eV": -0.39, "growth_for_these_energies": {"favours_the_defect": "most", "chemical_potentials_from_elements_at_0_K_eV": {"Bi": -0.04, "Te": -0.42}, "in_equilibrium_with": ["the phases into which the crystal would decompose, in its place", "solid Bi₂Te₃ from the Materials Project", "solid Bi₄Te₃ from the Materials Project"]}, "opposite_growth": {"chemical_potentials_from_elements_at_0_K_eV": {"Bi": -0.67, "Te": 0.0}, "in_equilibrium_with": ["the phases into which the crystal would decompose, in its place", "elemental Te", "solid Bi₂Te₃ from the Materials Project"], "adds_to_formation_energy_eV": 1.05}}, "structure": {"cell": {"a": 4.248, "c": 30.965}, "sites": [["Bi", "3a", 0, 0, 0], ["Sc", "3a", 0, 0, 0.2038], ["Te", "3a", 0, 0, 0.3895], ["Te", "3a", 0, 0, 0.5946], ["Te", "3a", 0, 0, 0.8221]], "relaxed_in": "r²SCAN+rVV10", "starting_structure": "a calculated one, made by putting other elements into a structure from the Materials Project or the Crystallography Open Database and relaxing it with the learned potential PET-OMat"}, "ground_state": {"method": "r²SCAN+rVV10", "program": "our DFT code", "energy_above_hull_meV_per_atom": 23, "magnetic_order": "none"}, "notes_on_the_results": {"notes": ["Charges from +1 to −1 were calculated, in a supercell of 50 atoms whose images lie 11.2 Å apart. There, at one mean-value k-point, away from Γ, VASP relaxed ten defect structures with PBEsol, and then, with r²SCAN+rVV10, the best at each charge that the defect held. A relaxation stops, often at its first step in the second functional, once it is predicted to gain under 4 meV more in the first or 8 meV in the second, and that gain is counted. One that runs out of steps may have up to 50 meV left. The size correction (after Kumagai and Oba) uses a static permittivity of 17 to 43 by axis. Of three sites it is on the one that is lowest at a charge of −1, by 0.92 and 1.59 eV in PBEsol. Its other charges were started only there, and on another site its levels may differ.", "Aligned by the mean electrostatic potential, HSE06's valence-band top lies 0.11 eV below r²SCAN+rVV10's, and its conduction-band bottom 0.17 eV above r²SCAN+rVV10's, whose gap is 1.01 eV with the supercell's settings. Spin–orbit coupling is left out, and may narrow that gap by up to about 1 eV. Unless it is said below, a deep level stays put while those edges move, so its depth changes by that edge's shift.", "The level (0/−1) is shallow: no deeper state of its hole was found by a search that began in PBEsol, and a hydrogen-like model with a calculated band mass of 0.59 free-electron masses binds it by under 0.01 eV.", "At a charge of −1, it has 3 Bi at 3.04 to 3.09 Å and 3 Te at 3.60 to 3.65 Å, where Te had 3 Bi at 3.01 Å, and lies 0.4 Å off the site.", "These energies put the crystal 23 meV per atom above its competing phases of other formulas, which is within the functional's error, so it is taken as level with them, which narrows the chemical potentials' range or fixes them.", "With the Fermi level less than 1.03 eV below the conduction-band bottom its energy is below zero, so it would form until it had pushed the Fermi level back."]}, "run_times": {"this_property": ["Our DFT code, r²SCAN single point, 2 runs (5 atoms): 5 s (64 k-points) and 17 s (338 k-points) on 4 vCPUs (Intel Xeon).", "Our DFT code, r²SCAN single point with band energies, 5 runs (5 atoms): from 4 s (121 k-points, bands at 4 k-points) to 8 s (64 k-points, bands at 49 k-points) on 4 vCPUs, summing to 30 s.", "Our DFT code, HSE06 single point with band energies (5 atoms, 100 k-points, bands at 3 k-points): 93 s on 16 vCPUs (AMD EPYC).", "Our DFT code, r²SCAN DFPT Γ-point phonons, permittivity and Born charges with their ground state (5 atoms, 169 k-points, further k-points of its own for the field's response): 38 s on 16 vCPUs (AMD EPYC).", "pydefect, finite-size charge corrections, 9 runs: 2 to 3 s each on 4 vCPUs, summing to 23 s.", "Its runs, timed or not, include those on the perfect crystal, and any on an element, but not those behind its hull of competing phases."]}}